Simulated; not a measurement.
{"formula": "Mg2Zn3", "space_group": "Fdd2", "property": "orbital make-up of the electronic states", "method": {"name": "r²SCAN, with Löwdin's projections of the states", "program": "our DFT code", "known_error": "In our tests on 61 crystals, our DFT code and VASP agreed within 0.05 eV on a centre and 1 point on a share nine times in ten, but another choice of orbitals often changes a share by 10 to 60% of itself, and typically moves a centre by 0.1 eV, or by 0.3 for an early metal's d and 0.7 for a metal's p."}, "notes": ["Our DFT code projects the states on free atoms' orbitals, made orthogonal by Löwdin's method, and our own script averages over energy, so counts and shares are approximate.", "A shell's centre is the mean energy of the middle 80% of its filled states, over all its element's atoms, and its marks are the means around their 10% and 90% points. Its count includes its share of the bonds, so a formally empty shell has one too.", "In our tests against measurement (in arXiv:1505.05245 and arXiv:2007.11150), r²SCAN put the d states of Zn and Cd 1.6 to 3.2 eV too high.", "Energies are from the Fermi level, and states are counted down to −17 eV. A shell may have gaps between its marks, so its centre is a mean and needn't be a level. Weight in a distant band can pull a mark far out, and the centre too.", "Densities of states are of both spins, and are converged to about 5%, except beside narrow peaks and in dips. Those at the Fermi level are averaged over about 0.1 eV, so beside a steep edge they take in its tail."], "caution": "Some of these results are doubtful; see the notes after them.", "structure": {"cell": {"a": 8.913, "b": 14.844, "c": 5.288}, "sites": [["Mg", "16b", 0.0762, 0.201, 0], ["Zn", "8a", 0, 0, 0.1893], ["Zn", "16b", 0.0719, 0.1247, 0.5055]], "relaxed_in": "r²SCAN", "starting_structure": "a calculated one from the Alexandria database"}, "values": {"filled_shells": {"Zn 3d": {"electrons_per_atom": 10.0, "centre_eV": -7.79, "lower_mark_eV": -8.3, "upper_mark_eV": -7.3}}, "states_at_the_fermi_level_per_eV_per_atom": 0.32, "mean_states_per_eV_per_atom_in_ranges_from_the_fermi_level": {"−1.5 to 0 eV": 0.31, "−0.3 to 0 eV": 0.3, "0 to 0.3 eV": 0.34, "0 to 1.5 eV": 0.33}, "shares_at_the_fermi_level_percent": {"Zn 3d": 1, "the rest": 99}, "states_at_the_fermi_level_per_eV_per_atom_of_its_element": {"Zn 3d": 0.006}}, "ground_state": {"method": "r²SCAN", "program": "our DFT code", "energy_above_hull_meV_per_atom": 86, "magnetic_order": "none"}, "notes_on_the_results": {"notes": ["Within 1.5 eV of the Fermi level the density of states, per eV and atom and averaged over about 0.1 eV, is highest (0.38) at +0.85 eV. Within 1.5 eV of the Fermi level it is lowest (0.23) at the upper end of that range.", "The rest of the states lies in shells that aren't named, such as most elements' outer s, or in no orbital, as between the atoms. At the Fermi level it is so large that the named shells are a poor description. Most metals' empty p shells aren't projected on, so their neighbours' counts and shares take in part of that weight.", "The remaining notes are on the crystal's structure and ground state.", "Another structure of this formula, one from Alexandria in space group Cmce, lies 36 meV per atom below the crystal."]}, "run_times": {"this_property": ["Our DFT code, r²SCAN single point with density of states (10 atoms, 8×8×8 k-mesh, 15×15×15 k-mesh for the density of states): 87 s on 16 vCPUs (Intel Xeon)."]}}